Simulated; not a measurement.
{"formula": "Sc3Cu8Zn", "space_group": "R3m", "property": "plasma frequency and Fermi velocity", "method": {"name": "r²SCAN", "program": "The DFT code and BoltzTraP2 26.3.1", "known_error": "In our tests on 28 metals, its plasma frequencies missed the measured ones by 13% in the median and were mostly too high, most of all in the magnets Fe and FeSn, at 1.7 and 2.6 times the measured."}, "notes": ["BoltzTraP2 interpolated the bands from 968 irreducible k-points. The sums over the Fermi surface are at 300 K, without spin–orbit coupling. The plasma frequency is Drude's, unscreened. All electrons are taken to have one mean free path λ, which isn't calculated. Correlations that make electrons heavier are left out."], "structure": {"cell": {"a": 4.919, "c": 24.36}, "sites": [["Sc", "3a", 0, 0, 0], ["Sc", "3a", 0, 0, 0.1265], ["Sc", "3a", 0, 0, 0.5137], ["Cu", "3a", 0, 0, 0.3179], ["Cu", "3a", 0, 0, 0.8191], ["Cu", "9b", 0.1668, 0.8332, 0.4013], ["Cu", "9b", 0.1686, 0.8314, 0.9021], ["Zn", "3a", 0, 0, 0.6351]], "relaxed_in": "r²SCAN", "starting_structure": "a calculated one from the Alexandria database"}, "values": {"plasma_frequency_eV": 3.53, "rms_fermi_velocity_1e5_m_per_s": 3.32, "resistivity_times_mean_free_path_1e-16_ohm_m2": 14.4, "lowest_plasma_frequency_eV": 3.39, "highest_plasma_frequency_eV": 3.78, "resistivity_times_mean_free_path_along_best_axis_1e-16_ohm_m2": 14.4, "resistivity_times_mean_free_path_along_worst_axis_1e-16_ohm_m2": 14.4}, "ground_state": {"method": "r²SCAN", "program": "dft", "energy_above_hull_meV_per_atom": 31, "magnetic_order": "none"}, "notes_on_the_results": {"notes": ["The plasma frequency is 3.39 eV in the ab plane and 3.78 along c, with a root mean square of 3.53. On their own k-mesh, these sums have 0.61 states per eV and atom at the Fermi level."]}, "run_times": {"this_property": ["r²SCAN single point with band energies (12 atoms, 256 k-points, bands at 58 k-points): 25 s on 4 vCPUs (AMD EPYC).", "r²SCAN single point with band energies, 7 runs (12 atoms, 256 k-points): from 15 s (bands at 132 k-points) to 41 s (bands at 484 k-points) on 16 vCPUs, summing to 3.8 min.", "BoltzTraP2, band interpolation and Boltzmann transport, 4 runs (12 atoms, 6 bands): from 5 s (58 irreducible k-points) to 10 s (968 irreducible k-points) on 4 vCPUs (AMD EPYC), summing to 28 s.", "Together these used 64 vCPU-minutes."]}}